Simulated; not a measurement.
{"formula": "YWN3", "space_group": "P2_1/m", "property": "point defect", "of": {"defect": "N vacancy", "site": ["N", "2e", 0.5612, 0.25, 0.6637]}, "method": {"name": "HSE06 supercell at one k-point, with the atoms held where r²SCAN left them after a search in PBEsol, and corrected for its size", "program": "VASP 6.6.1, with our DFT code for the band gap and the permittivities, and pydefect 0.10.1 for the correction", "known_error": "Seven anion vacancies' levels were 0.5 eV from measured ones on average."}, "notes": ["VASP then ran HSE06 on three of the defect's structures and on the perfect cell, with the atoms held. Those are the states that were stable in r²SCAN or might become so, and the hybrid hasn't tested any other charge. The valence-band top is the perfect cell's highest level, moved by r²SCAN's step from its k-point to the true top, and the gap of 2.4 eV is HSE06's by our DFT code. These values leave out spin–orbit coupling, which hardly changes the ground state's gap.", "The remaining notes are on the crystal's structure and ground state.", "The gap in r²SCAN is typically 20 to 30% too narrow, by our tests."], "caution": "Some of these results are doubtful; see the notes after them.", "structure": {"cell": {"a": 5.714, "b": 3.633, "c": 7.924, "beta": 108.28}, "sites": [["Y", "2e", 0.2015, 0.25, 0.3998], ["W", "2e", 0.3847, 0.25, 0.8197], ["N", "2e", 0.0728, 0.25, 0.6539], ["N", "2e", 0.5612, 0.25, 0.6637], ["N", "2e", 0.6324, 0.25, 0.0904]], "relaxed_in": "r²SCAN", "starting_structure": "a calculated one from the Materials Project"}, "values": {"host_band_gap_eV": 2.39, "stable_charges": [3, 2, 1, 0], "further_charges_may_be_stable": true, "transition_levels": [{"charges": "+3/+2", "above_valence_band_eV": 1.55, "below_conduction_band_eV": 0.84}, {"charges": "+2/+1", "above_valence_band_eV": 1.57, "below_conduction_band_eV": 0.82}, {"charges": "+1/0", "above_valence_band_eV": null, "below_conduction_band_eV": null}]}, "ground_state": {"method": "r²SCAN", "program": "our DFT code", "energy_above_hull_meV_per_atom": 36, "magnetic_order": "none"}, "notes_on_the_results": {"notes": ["Charges from +3 to +1 were calculated, in a supercell of 80 atoms whose images lie 10.9 Å apart. There, at one mean-value k-point, away from Γ, VASP relaxed eight defect structures with PBEsol, and then, with r²SCAN, the best at each charge that the defect held. A relaxation stops, often at its first step in the second functional, once it is predicted to gain under 4 meV more in the first or 8 meV in the second, and that gain is counted. One that runs out of steps may have up to 50 meV left. The size correction (after Kumagai and Oba) uses a static permittivity of 13 to 24 by axis. Of three sites it is on the one that is lowest at a charge of +3, by 0.09 and 0.10 eV in PBEsol. Its other charges were started only there, and on another site its levels may differ.", "As the Fermi level rises through the gap, the defect's charge goes from +3 to +2, then +1, then 0. (+3/+2) lies 1.55 eV above the valence-band top and 0.84 eV below the conduction-band bottom. (+2/+1) lies 1.57 eV above the valence-band top and 0.82 eV below the conduction-band bottom. (+1/0) isn't settled: at a charge of 0, its electron might trap itself in so polar a crystal, and no distortion that would trap it was calculated. It isn't known whether the defect can turn negative.", "Counting from the valence-band top, the study from r²SCAN's energies, in the same gap, has (+3/+2) at 1.48 eV; (+2/+1) at 1.59 eV; (+1/0) not settled.", "At a charge of +3, one N atom nearby moves 2.7 Å, into the empty site (so that the vacancy is then on that atom's site), and then has 1 W at 1.85 Å and 3 Y at 2.40 to 2.49 Å. At a charge of +2, with one unpaired electron and 47% of the atoms' spin on one W, one N atom nearby moves 2.6 Å, into the empty site (so that the vacancy is then on that atom's site), and then has 1 W at 1.82 Å and 3 Y at 2.41 to 2.49 Å. At a charge of +1, one N atom nearby moves 2.6 Å, into the empty site (so that the vacancy is then on that atom's site), and then has 1 W at 1.82 Å and 3 Y at 2.38 to 2.49 Å.", "At a charge of +3, +2 and +1 the vacancy has moved from the site that is named to a neighbouring one, which may be of another kind. Only the nearest neighbours are listed, so longer bonds may be left out.", "The charge +2 is stable by only 0.01 eV, which is within this method's error, so it may not be stable at all.", "The remaining notes are on the crystal's structure and ground state.", "The crystal lies 36 meV per atom above another structure of this formula, one from our own calculations in space group Pnma."]}, "run_times": {"this_property": ["Our DFT code, r²SCAN single point (10 atoms, 60 k-points): 7 s on 4 vCPUs (AMD EPYC).", "Our DFT code, HSE06 single point with band energies (10 atoms, 60 k-points, bands at 1 k-point): 62 s on 16 vCPUs (AMD EPYC).", "Our DFT code, r²SCAN single point with band energies (10 atoms, 120 k-points, bands at 4 k-points): 9 s on 4 vCPUs (AMD EPYC).", "Our DFT code, r²SCAN DFPT Γ-point phonons, permittivity and Born charges with their ground state (10 atoms, 96 k-points, further k-points of its own for the field's response): 36 s on 16 vCPUs (AMD EPYC).", "pydefect, finite-size charge corrections, 14 runs: 2 to 5 s each on 4 vCPUs, summing to 48 s.", "Its runs, timed or not, include those on the perfect crystal, and the semilocal search for the defect's structures."]}}